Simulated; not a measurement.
{"formula": "PbTe", "space_group": "Fm-3m", "property": "point defect", "of": {"defect": "La on Pb's site"}, "method": {"name": "r²SCAN+rVV10 supercell at one k-point, searched from several starting structures in PBEsol, corrected for its size, and set against HSE06's band edges", "program": "VASP 6.6.1, with our DFT code for the band edges and the permittivity, and pydefect 0.10.1 for the correction", "known_error": "Twenty donors' levels were 0.15 eV from measured ones on average, but the seven deeper than 0.1 eV were 0.4 off and the worst 1.4; formation energies were 0.5 eV off for Schottky and Frenkel pairs, nearly all in halides, and a like calculation of neutral oxygen vacancies was 0.8 eV off."}, "notes": ["Charges from +1 to −1 were calculated, in a supercell of 54 atoms whose images lie 13.8 Å apart. There, at one mean-value k-point, away from Γ, VASP relaxed seven defect structures with PBEsol, and then, with r²SCAN+rVV10, the best at each charge that the defect held. A relaxation stops, often at its first step in the second functional, once it is predicted to gain under 4 meV more in the first or 8 meV in the second, and that gain is counted. One that runs out of steps may have up to 50 meV left. The size correction (after Kumagai and Oba) uses a static permittivity of over 200.", "Only the nearest neighbours are listed, so longer bonds may be left out.", "The remaining notes are on the crystal's structure and ground state.", "The ground state's two gaps alone don't show whether spin–orbit coupling has inverted the bands.", "Without spin–orbit coupling, the gap in r²SCAN+rVV10 of a compound of Pb, Bi or Po can be far wider than the real one, as it is in PbTe and Bi₂Te₃.", "With spin–orbit coupling a gap in r²SCAN+rVV10 is usually too narrow, unless the bands are inverted, so it needn't be nearer the real one than the gap without."], "caution": "Some of these results are doubtful; see the notes after them.", "values": {"host_band_gap_eV": 1.15, "stable_charges": [1, 0], "transition_levels": [{"charges": "+1/0", "above_valence_band_eV": 1.15, "below_conduction_band_eV": 0.0, "kind": "shallow donor"}], "formation_energy_with_fermi_level_at_valence_band_top_eV": {"+1": -0.73, "0": 0.41}, "formation_energy_with_fermi_level_in_mid_gap_eV": -0.16, "growth_for_these_energies": {"favours_the_defect": "most", "chemical_potentials_from_elements_at_0_K_eV": {"La": -3.24, "Pb": 0.0}, "in_equilibrium_with": ["elemental Pb", "solid La₂Te₃ (structure by analogy)"]}}, "structure": {"cell": {"a": 6.49}, "sites": [["Pb", "4a", 0, 0, 0], ["Te", "4b", 0.5, 0.5, 0.5]], "relaxed_in": "r²SCAN+rVV10", "starting_structure": "a calculated one from the Materials Project"}, "ground_state": {"method": "r²SCAN+rVV10", "program": "our DFT code", "energy_above_hull_meV_per_atom": 0, "magnetic_order": "none"}, "repeats": [{"of": "the study of a defect", "report": ["With r²SCAN+rVV10, our DFT code recomputed the charge states that are stable or nearly so, on VASP's structures, with its own PAW files and elemental energies. The conditions of growth, the permittivity and HSE06's shift of the band edges weren't recomputed. Our DFT code's orbitals weren't examined, so VASP's runs decide which states count, and which of them move with a band edge. VASP's values are in brackets. Counting from the valence-band top, it has (+1/0) shallow, under 0.01 eV from the conduction-band bottom by a hydrogen-like model (shallow, under 0.01 eV from the conduction-band bottom by a hydrogen-like model). The defect's formation energy in mid-gap is −0.17 eV (−0.16 eV). A shallow level comes from our DFT code's own mass, but the search for a deeper state wasn't repeated.", "VASP finds no acceptor level, and the states that our DFT code repeated give none. A shallow level is a hydrogen-like estimate from our DFT code's own mass, and the search for a deeper state wasn't repeated."], "run_times": {"this_calculation": ["Our DFT code, r²SCAN+rVV10 single point, 2 runs (54 atoms, 1 k-point): 15 s and 50 s (charged cell) on 4 vCPUs (AMD EPYC).", "pydefect, finite-size charge corrections: 2 s on 4 vCPUs (AMD EPYC).", "Our DFT code, r²SCAN+rVV10 single point with band energies, 2 runs (2 atoms, 7×7×7 k-mesh): 4 s (bands at 26 k-points) and 5 s (bands at 4 k-points) on 4 vCPUs (AMD EPYC).", "Together these used 5.1 vCPU-minutes."]}}], "notes_on_the_results": {"notes": ["Aligned by the mean electrostatic potential, HSE06's valence-band top lies 0.13 eV below r²SCAN+rVV10's, and its conduction-band bottom 0.01 eV above r²SCAN+rVV10's, whose gap is 1.02 eV with the supercell's settings. These values leave out spin–orbit coupling, which narrows the ground state's gap by 0.93 eV. Unless it is said below, a deep level stays put while those edges move, so its depth changes by that edge's shift.", "The level (+1/0) is shallow: no deeper state of its electron was found by a search that began in PBEsol, and a hydrogen-like model with a calculated band mass of 0.18 free-electron masses binds it by under 0.01 eV.", "At a charge of +1, it has 6 Te at 3.22 Å, where Pb had 6 Te at 3.25 Å.", "Where La has a partly filled d or f shell, its levels are less sure, since r²SCAN misplaces such a shell. At a charge of −1 the extra electrons spread widely from each of the search's usual starting structures that settled in PBEsol, whose conduction band lies too low. So three distorted starting structures were relaxed again at a k-point where that band lies 0.48 eV higher. None gave a settled structure with those electrons localised in the gap. A DX centre isn't ruled out.", "With the Fermi level less than 0.73 eV above the valence-band top its energy is below zero, so it would form until it had pushed the Fermi level back.", "The remaining notes are on the crystal's structure and ground state.", "The crystal's relaxation began in space group Pnma with 8 atoms in the primitive cell, and ended within 0.03 Å of the higher symmetry of space group Fm-3m."]}, "run_times": {"this_property": ["Our DFT code, r²SCAN single point, 2 runs (2 atoms): 5 s (5×5×5 k-mesh) and 5 s (8×8×8 k-mesh) on 4 vCPUs (AMD EPYC).", "Our DFT code, r²SCAN single point with band energies, 3 runs (2 atoms): from 5 s (7×7×7 k-mesh, bands at 4 k-points) to 6 s (5×5×5 k-mesh, bands at 13 k-points) on 4 vCPUs (AMD EPYC), summing to 17 s.", "Our DFT code, HSE06 single point with band energies (2 atoms, 6×6×6 k-mesh, bands at 1 k-point): 8 s on 16 vCPUs (AMD EPYC).", "Our DFT code, r²SCAN DFPT Γ-point phonons, permittivity and Born charges with their ground state (2 atoms, 7×7×7 k-mesh, 11×11×11 k-mesh for the density and further k-points of its own for the field's response): 56 s on 4 vCPUs (AMD EPYC).", "Our DFT code, r²SCAN DFPT Γ-point phonons with their ground state (2 atoms, 11×11×11 k-mesh): 16 s on 4 vCPUs (AMD EPYC).", "pydefect, finite-size charge corrections, 6 runs: 1 to 3 s each on 4 vCPUs (AMD EPYC), summing to 14 s.", "Its runs, timed or not, include those on the perfect crystal, and any on an element, but not those behind its hull of competing phases."]}}